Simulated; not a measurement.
{"formula": "LiSrInAs2", "space_group": "C2/m", "property": "relaxed structure and formation energy", "method": {"name": "r²SCAN+rVV10", "program": "dft"}, "notes": ["A learned potential took the relaxation's first steps, and DFT finished it. No distortion of lower symmetry was looked for, except any that an order of spins or orbitals brings, so the crystal may be unstable against one.", "The hull is built from a list of measured and predicted phases of these elements, in the same method. Most of those were relaxed by a learned potential and then loosely by DFT, which in a few left the potential's cell as it was.", "A label such as As1 counts that element's sites, in the structure's order.", "The formation energy is relative to bcc Li, fcc Sr (ferromagnetic in r²SCAN+rVV10, unlike the real metal; the moments lower that metal by about 8 meV per Sr atom), fcc In and grey As."], "caution": "Some of these results are doubtful; see the notes after them.", "values": {"formation_energy_eV_per_atom": -0.86, "energy_above_hull_meV_per_atom": 81, "cohesive_energy_eV_per_atom": 3.33, "band_gap_eV": 0.5, "gap_is_direct": true, "least_direct_gap_eV": 0.5, "density_g_per_cm3": 4.61, "volume_Å3_per_atom": 25.89, "magnetic_order": "none", "dimensions_of_bonding": 3, "is_polar": false, "nearest_neighbours_Å": {"Li–As": 2.54, "In–As": 2.6, "Sr–As": 3.08}, "neighbours": {"Li": "4 As (1 at 2.54, 2 at 2.55 and 1 at 2.65 Å) and 2 In at 2.98 Å [LiAs₄, with angles of 102, 105, 115 and 116°]", "Sr": "6 As (5 at 3.08 to 3.43 and 1 at 4.01 Å), 3 Li (1 at 3.42 and 2 at 3.63 Å) and 1 In at 3.66 Å [1 more As at 4.22 Å]", "In": "4 As (1 at 2.60, 2 at 2.68 and 1 at 2.76 Å) and 2 Li at 2.98 Å [InAs₄ tetrahedron, angles 97 to 118°]", "As1": "1 Li at 2.65 Å, 2 In at 2.68 Å and 4 Sr (1 at 3.08, 2 at 3.43 and 1 at 4.01 Å)", "As2": "3 Li (1 at 2.54 and 2 at 2.55 Å), 2 In at 2.60 and 2.76 Å and 2 Sr at 3.11 Å"}, "shortest_distances_of_other_pairs_Å": {"Li–Li": 3.22, "In–In": 3.56}, "lowest_mixture_of_other_formulas": [{"formula": "Sr3In2As4", "space_group": "Pnnm", "share_of_atoms": 0.6, "formation_energy_eV_per_atom": -1.067, "structure_is_by_analogy": true}, {"formula": "Li3As", "space_group": "P6_3/mmc", "share_of_atoms": 0.267, "formation_energy_eV_per_atom": -0.815, "structure_is_from": "the Materials Project"}, {"formula": "InAs", "space_group": "F-43m", "share_of_atoms": 0.133, "formation_energy_eV_per_atom": -0.36, "structure_is_from": "the Materials Project"}], "energy_above_that_mixture_meV_per_atom": 45}, "structure": {"cell": {"a": 13.321, "b": 4.331, "c": 9.073, "beta": 98.43}, "sites": [["Li", "4i", 0.1761, 0, 0.0601], ["Sr", "4i", 0.1653, 0, 0.6813], ["In", "4i", 0.4388, 0, 0.8121], ["As", "4i", 0.1373, 0, 0.3386], ["As", "4i", 0.3685, 0, 0.0841]], "relaxed_in": "r²SCAN+rVV10", "before_relaxation": {"source": "a calculated one from the Alexandria database", "space_group": "C2/m", "cell": {"a": 13.613, "b": 4.385, "c": 9.126, "beta": 98.82}, "sites": [["Li", "4i", 0.1753, 0, 0.0605], ["Sr", "4i", 0.1707, 0, 0.6837], ["In", "4i", 0.4396, 0, 0.8113], ["As", "4i", 0.1395, 0, 0.3395], ["As", "4i", 0.3682, 0, 0.0851]]}}, "notes_on_the_results": {"notes": ["With a gap as narrow as this crystal's, r²SCAN+rVV10 can put the wrong valley lowest, as it does in Ge.", "Through its 4 As, Li shares edges with 2 Li, 3 Sr and 2 In, and corners with 2 Li (Li–As–Li 116°), 4 Sr and 4 In. Through its 6 As, Sr shares edges with 3 Li, 5 Sr and 3 In, and corners with 4 Li, 4 Sr (Sr–As–Sr 140°) and 6 In. Through its 4 As, In shares edges with 2 Li, 3 Sr and 1 In, and corners with 4 Li, 6 Sr and 2 In (In–As–In 108°).", "The crystal lies 81 meV per atom above another structure of this formula, one from our own calculations in space group P3m1. That structure has a formation energy of −0.941 eV per atom and 24.7 Å³ per atom, and is listed with 5 atoms in its primitive cell. On its own mesh of k-points, that structure's gap is zero in r²SCAN+rVV10.", "No moments survive from a start with parallel spins.", "The band gap is direct, at Γ.", "At its size, the gap in r²SCAN+rVV10 is typically 20 to 40% too narrow, by our tests, and can be under half the real one."], "on_the_method": {"known_error": "On compounds with a large volume per atom in our tests, it missed measured formation enthalpies by 0.06 eV per atom and volumes by 1.7% on average. Its competing phases and elements may have used any of our builds. Put on one zero, their energies agreed within 0.13 meV per atom in nine of ten, but about one magnetic run in fifty ended in another state."}}, "run_times": {"relaxation_and_ground_state": ["The learned potential PET-MAD, first guess at the structure, which DFT may not use (10 atoms): 20 s on 4 vCPUs (Intel Xeon).", "r²SCAN+rVV10 single point (10 atoms, 48 k-points, spin-polarised): 25 s on 4 vCPUs (Intel Xeon).", "r²SCAN+rVV10 single point (10 atoms, 162 k-points): 7 s on 16 vCPUs (Intel Xeon).", "r²SCAN+rVV10 relaxation (10 atoms, 80 k-points, 6 steps): 11 s on 16 vCPUs (Intel Xeon).", "r²SCAN+rVV10 single point with band energies (10 atoms, 108 k-points, bands at 138 k-points): 11 s on 16 vCPUs (Intel Xeon).", "r²SCAN+rVV10 single point with band energies (10 atoms, 108 k-points, bands at 15 k-points): 20 s on 4 vCPUs (Intel Xeon).", "Together these used 12 vCPU-minutes."]}}